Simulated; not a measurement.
{"formula": "La3InO6", "space_group": "Cmc2_1", "property": "refractive index and optical absorption", "method": {"name": "r²SCAN by independent particles, moved to HSE06's gap, without excitons, local fields, phonons or spin–orbit coupling", "program": "dft", "known_error": "In our tests on 54 crystals with direct gaps over 1.2 eV, it missed the refractive index measured below the gap by 3% on average, while Abbe numbers were about a quarter too high, and absorption near the edge was often only half the measured."}, "notes": ["r²SCAN misplaces the f levels of La, so the transitions from or to them are unreliable.", "The remaining notes are on the crystal's structure and ground state.", "The gap in r²SCAN is typically 20 to 30% too narrow, by our tests."], "values": {"refractive_index_at_long_wavelengths": 1.99, "electronic_permittivity": 3.95, "refractive_index_at_589_nm": 2.03, "refractive_index_at_589_nm_by_polarisation": {"along a": 2.01, "along b": 2.02, "along c": 2.06}, "birefringence_at_long_wavelengths": 0.051, "birefringence_at_589_nm": 0.057, "abbe_number": 33, "onset_of_direct_absorption_at_1_per_μm_eV": 4.46, "onset_above_band_gap_eV": 0.18, "onset_of_direct_absorption_at_10_per_μm_eV": 4.92, "direct_absorption_at_589_nm_per_μm": 0, "efficiency_of_an_ideal_solar_cell_0.5_μm_thick_by_direct_absorption_percent": 0.0}, "structure": {"cell": {"a": 9.466, "b": 11.902, "c": 5.842}, "sites": [["La", "4a", 0, 0.1034, 0], ["La", "8b", 0.1958, 0.3934, 0.0432], ["In", "4a", 0, 0.314, 0.5678], ["O", "4a", 0, 0.2823, 0.2256], ["O", "4a", 0, 0.4681, 0.734], ["O", "8b", 0.1594, 0.0135, 0.2732], ["O", "8b", 0.1595, 0.2365, 0.7569]], "relaxed_in": "r²SCAN", "starting_structure": "a calculated one from the Alexandria database"}, "ground_state": {"method": "r²SCAN", "program": "dft", "energy_above_hull_meV_per_atom": 29, "magnetic_order": "none"}, "notes_on_the_results": {"notes": ["Every transition is moved up by 1.01 eV, which makes the least direct gap 4.41 eV, as in HSE06. The band gap in HSE06 is 4.28 eV, and without phonons nothing is absorbed between the two.", "The transition across r²SCAN's least direct gap, at Γ, is weak: its Kane energy 2|p|²/m is 0.79 eV, as a mean over polarisations (0.00 along a, 0.00 along b and 2.4 along c). The first transition at that point whose mean Kane energy is 1 eV or more lies 0.29 eV higher.", "Some polarisation reaches 1 per μm at 4.41 eV, and at 4.59 eV all of them do, a spread of 0.18 eV. By axis, it is first reached at 4.59 eV along a, 4.48 eV along b and 4.41 eV along c.", "Up to 11 eV, the mean ε₂, smoothed, has peaks of 5.5 at 7.5 eV and 5.5 at 10.3 eV.", "The onsets share the error of HSE06's gap. In our tests on crystals other than halides to which it gave 4 to 6 eV, HSE06 missed 14 measured band gaps by 0.4 eV on average, nearly always too narrow, and 28 edges of absorption by as much, either way."]}, "run_times": {"this_property": ["HSE06 single point with band energies (20 atoms, 16 k-points, bands at 2 k-points): 40 s on 16 vCPUs (AMD EPYC).", "r²SCAN single point with independent-particle optics, 2 runs (20 atoms, 54 k-points): 48 s (1 k-point for the optics, 106 empty bands) and 15 min (139 empty bands) on 4 vCPUs (AMD EPYC).", "Together these used 74 vCPU-minutes."]}}